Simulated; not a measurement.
{"formula": "WCoPt6", "space_group": "C2/m", "property": "relaxed structure and formation energy", "method": {"name": "r²SCAN", "program": "our DFT code", "known_error": "On magnetic metals in our tests, it missed measured formation enthalpies by 0.08 eV per atom and volumes by 2% on average. Its competing phases and elements may have used any of our builds. Put on one zero, their energies agreed within 0.13 meV per atom in nine of ten, but about one magnetic run in fifty ended in another state."}, "notes": ["A learned potential took the relaxation's first steps, and DFT finished it. No distortion of lower symmetry was looked for, except any that an order of spins or orbitals brings, so the crystal may be unstable against one.", "The values with spin–orbit coupling rest on a further run, with no atom moved and the spins started along c. All the others leave it out. In our tests on six compounds, our DFT code and VASP differed by 0.01 eV per atom on average in the coupling's effect on the formation energy.", "The hull is built from a list of measured and predicted phases of these elements, in the same method. Most of those were relaxed by a learned potential and then loosely by DFT, which in a few left the potential's cell as it was.", "In our tests the cohesive energies of 22 transition metals missed by 0.4 eV per atom on average, and a compound carries its elements' errors in proportion.", "The states at the Fermi level are averaged over about 0.1 eV.", "A label such as Pt1 counts that element's sites, in the structure's order.", "The formation energy is relative to bcc W, ferromagnetic fcc Co (lower in r²SCAN than its usual form) and fcc Pt.", "Our list of phases has no other structure of this formula, so none was compared.", "r²SCAN puts the magnetic metals Cr, Fe and Co too low in energy beside many of their compounds, so one that has been made can seem unstable, most of all where that element is among its competing phases. In our tests, the formation energies of CoSb, Co₂P, Zr₂Co, HfCo₂, FeGe, FeSi and Cr₃Si lay about 0.1 to 0.2 eV per atom above measured ones, but those of Pt's alloys with Cr or Fe (CrPt₃, FePt, FePt₃ and Fe₃Pt) lay about as far below.", "r²SCAN can give a metal moments that are too large, or that the real one lacks, and can choose the wrong order."], "values": {"formation_energy_eV_per_atom": -0.215, "energy_above_hull_meV_per_atom": 15, "cohesive_energy_eV_per_atom": 6.06, "band_gap_eV": 0.0, "states_at_fermi_level_per_eV_per_atom": 0.62, "unenhanced_sommerfeld_coefficient_mJ_per_K2_per_mol_of_atoms": 1.46, "density_g_per_cm3": 19.71, "volume_Å3_per_atom": 14.88, "magnetic_order": "ferromagnetic", "kind_of_order_is_decided_in_this_method": true, "net_moment_μB_per_formula_unit": 2.39, "formation_energy_with_spin_orbit_eV_per_atom": -0.192, "band_gap_with_spin_orbit_eV": 0.0, "states_at_fermi_level_with_spin_orbit_per_eV_per_atom": 0.67, "dimensions_of_bonding": 3, "is_polar": false, "nearest_neighbours_Å": {"W–Pt": 2.72, "Pt–Pt": 2.73, "Co–Pt": 2.76}, "neighbours": {"W": "12 Pt (4 at 2.72, 6 at 2.77 and 2 at 2.78 Å) [cuboctahedron]", "Co": "12 Pt (6 at 2.76 and 6 at 2.77 Å) [cuboctahedron]", "Pt1": "8 Pt at 2.73 to 2.81 Å, 3 Co (1 at 2.76 and 2 at 2.77 Å) and 1 W at 2.78 Å [cuboctahedron]", "Pt2": "8 Pt at 2.74 to 2.78 Å, 1 Co at 2.77 Å and 3 W at 2.77 Å [cuboctahedron]", "Pt3": "2 W at 2.72 Å, 8 Pt at 2.74 to 2.81 Å and 2 Co at 2.76 Å [cuboctahedron]"}, "shortest_distances_of_other_pairs_Å": {"W–Co": 3.87, "W–W": 3.88, "Co–Co": 3.88}, "lowest_mixture_of_other_formulas": [{"formula": "WPt4", "space_group": "I4/m", "share_of_atoms": 0.625, "formation_energy_eV_per_atom": -0.276, "structure_is_by_analogy": true}, {"formula": "CoPt2", "space_group": "I4/mmm", "share_of_atoms": 0.375, "formation_energy_eV_per_atom": -0.152, "structure_is_from": "Alexandria"}], "energy_above_that_mixture_meV_per_atom": 15}, "structure": {"cell": {"a": 8.827, "b": 3.877, "c": 7.747, "beta": 116.08}, "sites": [["W", "2a", 0, 0, 0], ["Co", "2c", 0, 0, 0.5], ["Pt", "4i", 0.2498, 0, 0.3762], ["Pt", "4i", 0.25, 0, 0.8748], ["Pt", "4i", 0.4983, 0, 0.7526]], "relaxed_in": "r²SCAN", "before_relaxation": {"source": "a calculated one from the Alexandria database", "space_group": "C2/m", "cell": {"a": 8.867, "b": 3.903, "c": 7.794, "beta": 116.11}, "sites": [["W", "2a", 0, 0, 0], ["Co", "2c", 0, 0, 0.5], ["Pt", "4i", 0.2496, 0, 0.3763], ["Pt", "4i", 0.2502, 0, 0.8743], ["Pt", "4i", 0.4987, 0, 0.7509]]}}, "run_times": {"relaxation_and_ground_state": ["The learned potential PET-OMat, first guess at the structure, which DFT may not use (8 atoms): 9 s on 4 vCPUs (AMD EPYC).", "Our DFT code, r²SCAN single point, 2 runs (8 atoms): 15 s (400 k-points, light settings) and 16 s (100 k-points, spin-polarised) on 4 vCPUs (AMD EPYC).", "Our DFT code, r²SCAN single point, 16 runs (spin-polarised): from 12 s (8 atoms, 400 k-points, light settings) to 2.1 min (32 atoms, 144 k-points, light settings) on 16 vCPUs (AMD EPYC), summing to 12 min.", "Our DFT code, r²SCAN relaxation, 5 runs (spin-polarised): from 24 s (8 atoms, 375 k-points, 5 steps) to 3.1 min (32 atoms, 240 k-points, 4 steps) on 16 vCPUs (AMD EPYC), summing to 6.7 min.", "Our DFT code, r²SCAN single point with band energies (8 atoms, 960 k-points, bands at 546 k-points, spin-polarised): 49 s on 16 vCPUs (AMD EPYC).", "Our DFT code, r²SCAN single point with density of states (8 atoms, 192 k-points, 1,536-point k-mesh for the density of states, spin-polarised): 18 s on 16 vCPUs (AMD EPYC).", "Our DFT code, r²SCAN+SOC single point with density of states (8 atoms, 192 k-points, 1,536-point k-mesh for the density of states): 73 s on 16 vCPUs (AMD EPYC).", "Together these used 5.7 vCPU-hours."]}}